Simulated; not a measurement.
{"formula": "AgCu2Br6", "space_group": "C2/c", "property": "relaxed structure and formation energy", "method": {"name": "r²SCAN+U+rVV10 (U = 3 eV on Cu)", "program": "dft", "known_error": "On oxides, oxysalts and halides of mono- and divalent Cu in our tests, each left out of the fit of its elements' energies, it missed measured formation enthalpies by 0.02 eV per atom on average. Its competing phases and elements may have used any of our builds. Put on one zero, their energies agreed within 0.13 meV per atom in nine of ten, but about one magnetic run in fifty ended in another state."}, "notes": ["A learned potential took the relaxation's first steps, and DFT finished it. No distortion of lower symmetry was looked for, except any that an order of spins or orbitals brings, so the crystal may be unstable against one.", "The hull is built from a list of measured and predicted phases of these elements, in the same method. Most of those were relaxed by a learned potential and then loosely by DFT, which in a few left the potential's cell as it was.", "The energies of the metals with a U, and of O₂, F₂ and Cl₂, each have a shift that is fitted to measured formation enthalpies.", "The states at the Fermi level are averaged over about 0.1 eV.", "A label such as Br1 counts that element's sites, in the structure's order.", "The formation energy is relative to fcc Ag, Cu's fitted energy and solid Br₂.", "Our list of phases has no other structure of this formula, so none was compared.", "r²SCAN+U+rVV10 can choose the wrong magnetic order, or give one to a crystal that really has none."], "caution": "Some of these results are doubtful; see the notes after them.", "structure": {"cell": {"a": 12.259, "b": 10.731, "c": 7.199, "beta": 90.92}, "sites": [["Ag", "4e", 0, 0.1039, 0.25], ["Cu", "8f", 0.1797, 0.4382, 0.3096], ["Br", "8f", 0.1237, 0.0695, 0.6414], ["Br", "8f", 0.1245, 0.265, 0.1137], ["Br", "8f", 0.1308, 0.3923, 0.6177]], "relaxed_in": "r²SCAN+U+rVV10 (U = 3 eV on Cu)", "before_relaxation": {"source": "a calculated one from the Alexandria database", "space_group": "C2/c", "cell": {"a": 12.675, "b": 11.108, "c": 7.504, "beta": 91}, "sites": [["Ag", "4e", 0, 0.1007, 0.25], ["Cu", "8f", 0.1861, 0.4297, 0.3056], ["Br", "8f", 0.1225, 0.0721, 0.6503], ["Br", "8f", 0.1278, 0.2609, 0.1289], ["Br", "8f", 0.1345, 0.4104, 0.6082]]}}, "values": {"formation_energy_eV_per_atom": -0.307, "energy_above_hull_meV_per_atom": 97, "band_gap_eV": 0.0, "states_at_fermi_level_per_eV_per_atom": 0.53, "unenhanced_sommerfeld_coefficient_mJ_per_K2_per_mol_of_atoms": 1.24, "density_g_per_cm3": 5.01, "volume_Å3_per_atom": 26.31, "magnetic_order": "ferromagnetic", "kind_of_order_is_decided_in_this_method": false, "net_moment_μB_per_formula_unit": 1.0, "dimensions_of_bonding": 3, "is_polar": false, "nearest_neighbours_Å": {"Cu–Br": 2.36, "Ag–Br": 2.52}, "neighbours": {"Ag": "6 Br (2 at 2.52, 2 at 2.53 and 2 at 3.20 Å) [AgBr₆ octahedron, uneven bonds, angles 85 to 98°]", "Cu": "4 Br (2 at 2.36, 1 at 2.42 and 1 at 2.43 Å) [CuBr₄ tetrahedron, angles 97 to 130°]", "Br1": "1 Cu at 2.43 Å and 2 Ag at 2.53 and 3.20 Å", "Br2": "1 Cu at 2.42 Å and 1 Ag at 2.52 Å (Cu–Br–Ag 118°)", "Br3": "2 Cu at 2.36 Å (109° apart)"}, "shortest_distances_of_other_pairs_Å": {"Cu–Cu": 3.84}, "lowest_mixture_of_other_formulas": [{"formula": "CuBr2", "space_group": "C2/m", "share_of_atoms": 0.667, "formation_energy_eV_per_atom": -0.451, "structure_is_from": "the Materials Project"}, {"formula": "Ag3Br4", "space_group": "C2/m", "share_of_atoms": 0.259, "formation_energy_eV_per_atom": -0.397, "structure_is_by_analogy": true}, {"formula": "Br2", "share_of_atoms": 0.074}], "energy_above_that_mixture_meV_per_atom": 97}, "notes_on_the_results": {"notes": ["Through its 6 Br, Ag shares edges with 2 Ag, and corners with 6 Cu. Through its 4 Br, Cu shares corners with 3 Ag and 2 Cu (Cu–Br–Cu 109°).", "The magnetic order is undecided, since the lowest states are too close to rank with confidence.", "Occupations of the d shells' natural orbitals, out of 1 for each spin, with U = 3 eV on Cu: Cu, majority 1.00 × 2, 0.99 × 2, 0.98 and minority 1.00, 0.99 × 2, 0.96, 0.79.", "The electrons with a U may settle in several states, and this is the lowest that a search found in this cell.", "The crystal comes out as a metal with its U, which suits insulators: a U favours moments, and an order of charges or orbitals that would open a gap can be missed."]}, "run_times": {"relaxation_and_ground_state": ["The learned potential PET-MAD, first guess at the structure, which DFT may not use (18 atoms): 13 s on 4 vCPUs (AMD EPYC).", "r²SCAN+U+rVV10 single point, 18 runs (spin-polarised): from 12 s (18 atoms, 24 k-points) to 2.5 min (36 atoms, 96 k-points) on 16 vCPUs (Intel Xeon), summing to 12 min.", "r²SCAN+U+rVV10 single point, 3 runs (18 atoms, light settings): from 20 s (36 k-points) to 25 s (18 k-points, spin-polarised) on 4 vCPUs (Intel Xeon), summing to 68 s.", "r²SCAN+U+rVV10 search for the lowest filling of the orbitals, 2 runs (18 atoms, 9 k-points, spin-polarised, light settings): 47 s to 6.5 min each on 4 vCPUs (Intel Xeon).", "r²SCAN+U+rVV10 relaxation (18 atoms, 90 k-points, spin-polarised, 9 steps): 97 s on 16 vCPUs (Intel Xeon).", "r²SCAN+U+rVV10 single point with band energies, 3 runs (18 atoms, 192 k-points, spin-polarised): from 45 s (bands at 9 k-points) to 64 s (bands at 62 k-points) on 16 vCPUs (Intel Xeon), summing to 2.7 min.", "Together these used 4.9 vCPU-hours."]}}